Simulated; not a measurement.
{"formula": "BaSm2ZnO5", "space_group": "Pnma", "property": "orbital make-up of the electronic states", "method": {"name": "r²SCAN, with Löwdin's projections of the states", "program": "our DFT code", "known_error": "In our tests on 61 crystals, our DFT code and VASP agreed within 0.05 eV on a centre and 1 point on a share nine times in ten, but another choice of orbitals often changes a share by 10 to 60% of itself, and typically moves a centre by 0.1 eV, or by 0.3 for an early metal's d and 0.7 for a metal's p."}, "notes": ["Our DFT code projects the states on free atoms' orbitals, made orthogonal by Löwdin's method, and our own script averages over energy, so counts and shares are approximate.", "A shell's centre is the mean energy of the middle 80% of its filled states, over all its element's atoms, and its marks are the means around their 10% and 90% points. Its count includes its share of the bonds, so a formally empty shell has one too.", "What a shell has below the lowest energy that is counted, as in the 2s bands of N, O and F, is left out, so its count can be short.", "In our tests against measurement (in arXiv:1505.05245 and arXiv:2007.11150), r²SCAN put the d states of Zn and Cd 1.6 to 3.2 eV too high.", "Energies are from the valence-band top, and states are counted down to −12 eV, or −17 for Ba 5p and Zn 3d. A shell may have gaps between its marks, so its centre is a mean and needn't be a level. Weight in a distant band can pull a mark far out, and the centre too.", "The shares of the highest filled and the lowest empty state are means over any states that are degenerate with them. Those within 0.3 eV can differ, since a flatter band nearby can outweigh that state.", "The rest of the states lies in shells that aren't named, such as most elements' outer s, or in no orbital, as between the atoms. Most metals' empty p shells aren't projected on, so their neighbours' counts and shares take in part of that weight.", "The empty d shell of Ba is projected on for the shares, and not for the counts.", "The d shells of Ba and Sm are wide enough to take in part of the neighbours' states, so their weight in the filled states can be too high.", "These states are calculated without spin–orbit coupling, which would split Ba 5p.", "The remaining notes are on the crystal's structure and ground state.", "Sm is calculated as trivalent, with its 4f electrons held in the core, so their moment and levels are left out. Its PAW file is pslibrary's, regenerated with an added f projector that was set by agreement with VASP.", "Sm's empty 4f level may really lie below the conduction band, and narrow the gap.", "The gap in r²SCAN is usually too narrow, unless a real 4f level lies inside it."], "structure": {"cell": {"a": 12.556, "b": 5.808, "c": 7.204}, "sites": [["Ba", "4c", 0.0988, 0.25, 0.0764], ["Sm", "4c", 0.2074, 0.25, 0.6186], ["Sm", "4c", 0.4251, 0.25, 0.8989], ["Zn", "4c", 0.3498, 0.25, 0.3089], ["O", "4c", 0.4011, 0.25, 0.5676], ["O", "8d", 0.0654, 0.5065, 0.6691], ["O", "8d", 0.2247, 0.0048, 0.3532]], "relaxed_in": "r²SCAN", "starting_structure": "a measured one from the Crystallography Open Database"}, "values": {"filled_shells": {"Ba 5p": {"electrons_per_atom": 5.9, "centre_eV": -11.51, "lower_mark_eV": -11.7, "upper_mark_eV": -11.0}, "Sm 5d": {"electrons_per_atom": 1.3, "centre_eV": -2.69, "lower_mark_eV": -4.7, "upper_mark_eV": -1.3}, "Zn 3d": {"electrons_per_atom": 9.9, "centre_eV": -5.06, "lower_mark_eV": -5.3, "upper_mark_eV": -2.9}, "O 2p": {"electrons_per_atom": 5.1, "centre_eV": -1.95, "lower_mark_eV": -4.0, "upper_mark_eV": -0.7}}, "shares_within_0.3_eV_of_the_valence_band_top_percent": {"O 2p": 84, "Zn 3d": 12, "Sm 5d": 1, "the rest": 3}, "shares_within_0.3_eV_of_the_conduction_band_bottom_percent": {"Sm 5d": 49, "Ba 5d": 23, "O 2p": 13, "Zn 3d": 1, "the rest": 14}, "shares_of_the_highest_filled_state_percent": {"O 2p": 85, "Zn 3d": 13, "the rest": 2}, "shares_of_the_lowest_empty_state_percent": {"Sm 5d": 36, "Ba 5d": 13, "O 2p": 12, "Zn 3d": 1, "the rest": 39}}, "ground_state": {"method": "r²SCAN", "program": "our DFT code", "energy_above_hull_meV_per_atom": 0, "magnetic_order_without_4f_moments": "none"}, "notes_on_the_results": {"notes": ["The highest energy at which Ba 5p holds most of the states is −11.21 eV, and the next band begins 5.75 eV above that."]}, "run_times": {"this_property": ["Our DFT code, r²SCAN single point with density of states, 2 runs (36 atoms, 60 k-points, 400-point k-mesh for the density of states): 89 s to 1.7 min each on 16 vCPUs (AMD EPYC).", "Of these, the runs added for the analysis of the shells (methods run: r²SCAN) used 24 vCPU-minutes.", "Of these, the runs added for the analysis of the band edges (methods run: r²SCAN) used 27 vCPU-minutes.", "A calculation may also rest on runs that weren't added for it."]}}